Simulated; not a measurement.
{"formula": "Mg4PtAu", "space_group": "R-3m", "property": "Bader charges", "method": {"name": "r²SCAN, with Bader's analysis of the density", "program": "our DFT code", "known_error": "In our tests on over 100 crystals, our DFT code's and VASP's mean charges of an element differed by 0.01 e in the median, and by about 0.3 e at most, in perchlorates, where our DFT code's match a calculation with all the electrons."}, "notes": ["A Bader charge is not an oxidation state: in a salt it's usually smaller, and in an alloy it also counts how the atoms share the space.", "Our own script averages the atoms' charges, and gives any maximum of the density on a bond between two like atoms of a non-metal or metalloid to those atoms.", "Electrons between the atoms, as in an electride, count as an atom's unless the density has a maximum there.", "The values leave out spin–orbit coupling."], "values": {"mean_charges_e": {"Mg": 1.5, "Pt": -3.27, "Au": -2.75}, "mean_basin_volumes_Å3": {"Mg": 7.4, "Pt": 48.8, "Au": 47.6}}, "structure": {"cell": {"a": 4.447, "c": 22.052}, "sites": [["Mg", "6c", 0, 0, 0.1209], ["Mg", "6c", 0, 0, 0.3718], ["Pt", "3a", 0, 0, 0], ["Au", "3b", 0, 0, 0.5]], "relaxed_in": "r²SCAN", "starting_structure": "a calculated one from the Alexandria database"}, "ground_state": {"method": "r²SCAN", "program": "our DFT code", "energy_above_hull_meV_per_atom": 76, "magnetic_order": "none"}, "run_times": {"this_property": ["Our DFT code, r²SCAN single point with Bader charges (6 atoms, 864 k-points): 36 s on 4 vCPUs (Intel Xeon)."]}}